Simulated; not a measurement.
{"film": "RhSi", "face": "MnP-type RhSi(011)", "precursor": "Rh(CH2CHCH2)3", "co_reactants": ["SiHCl3", "H2"], "about": "A calculated cycle of thermal atomic layer deposition (ALD), in growth on one face of the film itself, so it says nothing of nucleation on another material. Its values are calculated, and use a measurement only where they say so. The precursor and the process may never have been tried, and volatility wasn't calculated. * marks an adsorbed species, (g) a gas and (s) a solid. Formulas show which atoms are joined, and no multiple bonds.", "caveat": "In rev-vdW-DF2's tests of this slab with Cl, CO and an adatom, a finer k-mesh than the energies' moved an energy of adsorption by up to 0.02 eV (1.2%), and more held layers by 0.05 eV (3.8%), where the percentages are of those energies' mean size. The film is taken to be this form of the crystal, though it may grow in another, or be amorphous.", "series": ["Thermal ALD on MnP-type RhSi(011) with SiHCl3 and then H2, in which the metal's precursor changes", "Thermal ALD on MnP-type RhSi(011) from Rh(CH2CHCH2)3, in which the co-reactant changes", "Thermal ALD from Rh(CH2CHCH2)3 and SiHCl3 and then H2, in which the film or its face changes"], "conditions": "Rh(CH2CHCH2)3 at 10 Pa for 2 s, then SiHCl3 at 100 Pa for 10 s, then H2 at 100 Pa for 10 s, each followed by 5 s in vacuum.", "method": {"slab": "The slab was cut from the crystal at rev-vdW-DF2's lattice (a = 5.570, b = 3.107, c = 6.393 Å), and is 7.0 Å thick, with its lowest 50% of atoms held and Si outermost. In rev-vdW-DF2 it had the lowest surface energy of 38 endings of 9 low-index faces that aren't polar, each in its smallest cell, at chemical potentials midway between those of the film's equilibria with its two neighbouring solids.", "dft": "Plane-wave PAW DFT in our DFT code. Each adsorbed fragment and each step was calculated alone on a slab about 11 to 14 Å wide. Learned potentials proposed poses and paths, and rev-vdW-DF2 gave the structures and the adsorbates' harmonic vibrations. r²SCAN+rVV10, optB88-vdW and RPBE are single points on those. optB88-vdW is close kin to rev-vdW-DF2, so their agreement shows little. RPBE has no dispersion, and can leave a molecule unbound on those structures, which acts as a false barrier to its landing, so its kinetics means little for bulky precursors.", "network": "The steps were listed by rule: the loss of each ligand, the scissions of small fragments, chosen transfers of H and of ligands, and the ways to volatile products. A step outside that list may be faster. A metal complex or silane that any of our cycles doses is taken only in the pose in which it lands, even where a step makes it on the face. Some have a form that is lower by 0.2 to about 2 eV, so such a step can be far too slow. A larger ligand breaks down only by the one or two routes that a rough search with the learned potential PET-MAD found easiest, and takes H in one order. That choice matters: for one Ru precursor, adding other cycles' carbon fragments cut the growth 7 to 600 times, and the precursor's own deposition thousands of times.", "rates": "Harmonic transition-state theory, on the adsorbates' own modes less a saddle's lowest, with those under 50 cm⁻¹ raised to that, and ideal gases with their full entropy. There's no tunnelling, and equivalent paths count once. Diffusion and a molecule's landing in its adsorbed state are assumed to have no barrier. An atom joins or leaves a solid, with no barrier, as a bare adatom. On a flat face a lone one usually lies well above the solid, so the last ligand may leave more easily at a real step or island. A metal atom can also do so with one of the face's O, as at a kink, and in a further run with one halogen. Either can give etching, which may or may not be real. Where DFT's layers of a compound film's own elements, or of Al or Zn, gather into islands, atoms also pass straight between those and the solids, which can speed etching as well as growth, though a step's values are a lone adatom's. Other atoms first have to leave theirs.", "simulation": "Our own mean-field rate equations, with 15 sites a nm² and nothing fitted to measurements, ran from the clean face for up to 100 cycles. Residues can go on building up for thousands, so even a growth that isn't marked as still changing may later fall, or stop. By-products never return, one with a metal, Si or B but no C or H leaves no faster than its vapour pressure in that functional allows (where it isn't also a reactant, and the calculated solids and 100 Pa of O2 can make it up; RPBE's is often many powers of ten above the others', and can give false etching), and the face keeps its structure. In a cycle, residues stay on top and block the face, and a solid that their chemical potentials favour is only noted. The precursor was also run by itself, on the steps that all its cycles on this face share, and once more with its metal's carbides, nitrides, oxides and phosphides free to grow and one atomic layer of the film within reach. Any carbon of its own can also become graphite, with no barrier, in a third such run, and in no other. In those three its own O, and its N except on a nitride, are crowded as its other fragments are. No other solid has a surface of its own, so the model can miss the growth of an oxide that ends a real window. The cycles ended sooner only where they repeated exactly, or were very slow to integrate. Any others are marked as still changing if their deposit varied by over 5% plus 0.005 atoms a nm² in the last 30, unless they swing. A swing's mean can depend on the time steps. The metal and each calculated compound of the film's two elements can grow, with no barrier to nucleation or to mixing, though a bare metal atom reaches a compound only through its pure solid, and one atomic layer of the earlier film can react in each cycle, or in the whole of a reactant's run by itself. Many windows rest on that depth. Si or B that nothing takes up stays adsorbed, so its dose limits itself by assumption. Bare foreign adatoms that are under 1e-20 a site name no solid, unless the face also holds islands of them, or bare carbon chains. A gas whose solids weren't calculated is assumed to have another halide's vapour pressure: RhCl3 takes RhI3's. In rev-vdW-DF2 at 300 °C, 37 pairs of one metal's like chlorides, bromides and iodides, of which at least one was under 100 Pa, differed by a mean 0.8 powers of ten (6% of the free energy of vaporisation), and Mo's and Rh's fluorides by up to 4.", "crowding": "A fragment's binding weakens as in DFT's layers of it, or of one with the same two or more atoms other than H, and steeply beyond the densest, which a small cell can make too sharp for a large ligand. Any other, and NH3, is raised by the layer's spreading pressure times its van der Waals footprint, and if it's volatile by at most its binding. Any attraction in DFT's layers is left out, unless single atoms gather into islands. A gas with a calculated vapour pressure counts as volatile above 1e-4 Pa, a sharp switch that can itself start or stop the growth. Only this cycle's own layers lend their curves, so another cycle on this face may crowd the same fragment differently. A molecule that may lie on top of the layer takes almost no room, so one that evaporates slowly can pile up past a layer. A metal complex's saddle is raised as its reactants are, and any other by the mean of its two sides. There are no hydrogen bonds between unlike species, so NH3 and H2O are hindered too much. In 5678 of our rev-vdW-DF2 calculations of a fragment or a saddle in a layer of another, made after this rule was chosen, the mean rise was 0.52 eV, and 0.80 eV by this rule, whose mean error was 0.50 eV (77% of the rises' mean size). 40% of those layers were of O, CO, Cl or F, and 75% on pure metals. A full layer can jam, since a step's products need their whole size in it, which can give a false lack of growth. Growth can be very sensitive to those sizes: making one residue 7% smaller cut one cycle's a hundredfold, and giving fragments that differ only in H their own sizes, in place of one, moved some onsets by over 200 K, in several functionals alike. The model also assumes that H crowds only H, that bare metal atoms crowd only each other, that a co-reactant's own O, N, halogen, Si, B, Al or Zn species crowd only each other (but for O beside a halide or oxide precursor), and that all the rest crowd each other. In DFT's layers those groups do crowd each other. The assumption stands in for a real layer's defects and for reactions on top of it, so the groups' amounts can add up to more than a real face holds. One further run has a single group. Where a layer was calculated in two cells, and its lone fragment binds more strongly in the wider one than in the narrower, that gain is left out, as is any smaller repulsion."}, "checks_against_measurements": ["This model missed our pass mark against published processes (70% of each outcome right, and temperatures within 50 K, better than guessing their median and 75% in order). So did an earlier version, whose cases guided its changes. It ran at its own doses, on flat faces, and is fitted to no case, but wasn't built blind to any. Growth counted, self-limited or not, at any temperature that the paper tried, unless one foreign solid stayed favoured. The figures are rev-vdW-DF2's. Its new cases are too few for a pass. Of 6 processes that grew the metal, it grew it in 3, but all of those are just old cases with one more dose. In 6 that grew an oxide or a nitride, it grew no metal, but nothing else either. For 7 precursors, its temperatures of decomposition were a mean 219 K from the published ones (42% of the absolute temperature; +162 K with its sign), or 120 K (23%; +40 K) if their carbon can become graphite, against 85 K for guessing their median. Many of the published ones are only upper bounds, and one is disputed. On the old cases, which are no test of the changes, it grew the metal in 19 of the 24 that did (RPBE in 4, and rev-vdW-DF2 in 2 if every adsorbate crowds every other), and wrongly in 3 of the 11 that didn't. It was off by 78 K (16%; +58 K) in 18 lowest reported temperatures of growth, against 47 K for guessing, and by 267 K (50%; +255 K) in 8 of decomposition, or 126 K (24%; +37 K) with graphite, against 86 K. Temperatures outside 50 to 650 °C count as those ends, and without graphite 9 of the 15 precursors didn't decompose below 650 °C. Most of the processes that grew the metal burn the ligands of Ru, Rh or Ir, and none confirms the model's growth from a chloride, or of a silicide or an aluminide.", "Against the tabulated enthalpies of 26 whole reactions of 12 precursors (halides, carbonyls and RuO₄), for each molecule of precursor, the mean absolute error was 1.57 eV (47% of the mean size) in rev-vdW-DF2, 1.59 (47%) in r²SCAN+rVV10, 1.94 (57%) in optB88-vdW and 1.76 (52%) in RPBE. Every one was too far uphill in every method, so the methods' spread doesn't show this error. VASP repeated three of them in all but RPBE, and was a further 0.05 to 0.36 eV uphill (2% to 13% of the error). In rev-vdW-DF2, 93 differences between them of over 0.3 eV (5.1 on average) were 15% off, and 95% had the right sign. So rev-vdW-DF2 missed our pass mark (0.5 eV and 15%). For 3 that burn two precursors' ligands, the mean absolute error was 5.53 eV (8.9% of the mean size) in rev-vdW-DF2, 4.46 (7.1%) in r²SCAN+rVV10, 5.67 (9.1%) in optB88-vdW and 4.88 (7.8%) in RPBE. So rev-vdW-DF2 missed our pass mark (the same).", "Against 15 barriers of small molecules on Ru, Rh, Ir and NiAl, derived from measurements (three are those of functionals that match molecular beams, one of them RPBE), the mean absolute error was 0.41 eV (46% of the mean size) in rev-vdW-DF2, 0.50 (55%) in r²SCAN+rVV10, 0.35 (39%) in optB88-vdW and 0.16 (18%) in RPBE. On average rev-vdW-DF2 put the 7 from the gas 0.56 eV (77%) too low, the 5 splittings on the surface 0.29 eV (31%) too low and the 3 recombinations 0.28 eV (22%) too high. In rev-vdW-DF2, 29 differences between them of over 0.2 eV (0.87 on average) were 58% off, and 86% had the right sign. So rev-vdW-DF2 missed our pass mark (0.2 eV and 25%, with differences under 50% off and 85% right in sign). RPBE met it. Trends between faces are barely tested. No measured case had a halogen, a precursor or a large ligand, or was on Mo or a silicide.", "Against 9 binding energies of H, O and small molecules on Ru, Rh and Ir, derived from measurements, the mean absolute error was 0.33 eV (29% of the mean size) in rev-vdW-DF2, 0.49 (43%) in r²SCAN+rVV10, 0.33 (29%) in optB88-vdW and 0.29 (25%) in RPBE. In rev-vdW-DF2, all of them were too strong. RPBE's error is mostly that of NH₃ and two alkanes, which it binds too weakly or not at all. In rev-vdW-DF2, 7 differences between them of over 0.2 eV (0.61 on average) were 25% off, and 100% had the right sign. So rev-vdW-DF2 missed our pass mark (0.2 eV and 25%, with differences under 50% off and 85% right in sign). Trends between faces are barely tested. No measured case had a halogen, a precursor or a large ligand, or was on Mo or a compound."], "this_network": {"fragments": 63, "steps": {"with a saddle": 81, "with no saddle on their lowest proposed path": 8, "with an estimated top": 2, "dropped, since a fragment of theirs falls apart by itself": 1, "left out for want of a value": 1}, "layers": 13, "left_out": ["Rh(CH2CHCH2)* + H* → Rh* + CH3CHCH2*"]}, "how_steps_are_given": "Each functional's list is the reaction energy and the barrier (electronic, in eV), and log10 of the rate constant per second at 200, 300 and 400 °C. All are for the bare face, and count from reactants that lie apart, so crowding changes them. A rate is the constant times each reactant's coverage, and a landing's is for one site at its dose's pressure. The bonds and the prefactor are rev-vdW-DF2's, and the prefactor goes with the electronic barrier at 300 °C. The lists of fastest steps rank only scissions, chosen transfers and desorption, and not additions or most other reverse steps, which may be faster.", "cycle": {"simulation": "rev-vdW-DF2's at 200 °C", "outcome": "self-limited growth, off the film's composition", "its last cycle's balance for each Rh atom, to two figures, without traces but with side reactions, which an endless supply of gas can make huge": "Rh(CH2CHCH2)3(g) + 0.1 SiHCl3(g) + 1.6 H2(g) → 0.099 Rh2Si(s) + 0.8 Rh(s) + 3 CH3CHCH2(g) + 0.3 HCl(g)", "route": "One closed route along that cycle's net flows, for one unit of Rh. Others run beside it, so its net reaction needn't be the balance. On balance this route takes up no SiHCl3.", "net": {"reaction": "Rh(CH2CHCH2)3(g) + 3/2 H2(g) → Rh(s) + 3 CH3CHCH2(g)", "electronic energy, and free energy at 200, 300 and 400 °C with each gas at 1 bar, in eV": {"rev-vdW-DF2": [-1.94, -2.59, -2.77, -2.94], "r²SCAN+rVV10": [-1.99, -2.63, -2.81, -2.98], "optB88-vdW": [-1.96, -2.61, -2.79, -2.95], "RPBE": [-2.39, -3.03, -3.21, -3.38]}, "agreement": "The functionals agree on the sign at 300 °C, where they differ by up to 0.44 eV, or 15% of its mean size.", "by_other_methods": {"about": "Enthalpy at 298 K, partly from measurement. The gases and the solid's free atoms are in each method, in Gaussians, with rev-vdW-DF2's vibrations. The atoms condense by their elements' measured enthalpies of sublimation (CRC Handbook, 2000), and a compound forms from its elements in rev-vdW-DF2. It has no spin–orbit coupling, whose lowering of a heavy atom would put deposition further downhill. No rate or simulation uses it. Against the tabulated enthalpies of 12 reductions of gaseous halides and oxides by H₂, the mean absolute error was 0.46 eV (20% of the mean size) in ωB97M-V, 0.55 (23%) in ωB97M(2) and 0.35 (15%) in CCSD(T). So ωB97M-V missed our pass mark (0.5 eV and 15%). On the 26 reactions by which the slabs' methods were checked, the mean absolute error was 0.72 eV (21% of the mean size) in ωB97M-V, 0.85 (25%) in ωB97M(2) and 0.32 (9.4%) in CCSD(T). On the 3 that burn ligands, the mean absolute error was 1.68 eV (2.7% of the mean size) in ωB97M-V, 1.68 (2.7%) in ωB97M(2) and 0.32 (2.1%) in CCSD(T) (on the 1 that gave a value). No scored case had Rh or Ir.", "enthalpy_at_25_°C_eV": {"CCSD(T)": -1.95, "ωB97M-V": -2.56, "ωB97M(2)": -1.75}}}, "doses": [{"dose": "Rh(CH2CHCH2)3", "sum": "Rh(CH2CHCH2)3(g) → Rh(s) + 3/2 CH3CHCH2(g) + 3/2 CH2CHCH*", "steps": [{"step": "Rh(CH2CHCH2)3(g) → Rh(CH2CHCH2)3*", "rev-vdW-DF2": [-1.28, 0.0, 3.7, 3.7, 3.7], "r²SCAN+rVV10": [-1.51, 0.0, 3.7, 3.7, 3.7], "optB88-vdW": [-1.42, 0.0, 3.7, 3.7, 3.7], "RPBE": [-0.2, 0.0, 0.4, 0.2, 0.0]}, {"step": "Rh(CH2CHCH2)3* → Rh(CH2CHCH2)2(CH2CHCH)* + H*", "rev-vdW-DF2": [-1.42, 0.02, 13.0, 13.1, 13.1], "r²SCAN+rVV10": [-1.59, 0.01, 13.0, 13.1, 13.1], "optB88-vdW": [-1.34, 0.07, 12.8, 12.7, 12.6], "RPBE": [-0.37, 0.43, 8.9, 9.5, 9.9], "bonds_at_the_saddle": "C–H 1.49 Å", "log10_prefactor": 13.2}, {"step": "Rh(CH2CHCH2)2(CH2CHCH)* → Rh(CH2CHCH2)2* + CH2CHCH*", "rev-vdW-DF2": [-0.74, 0.73, 5.5, 6.9, 7.9], "r²SCAN+rVV10": [-0.81, 0.72, 5.6, 7.0, 8.0], "optB88-vdW": [-0.73, 0.68, 6.0, 7.3, 8.3], "RPBE": [-1.0, 0.43, 8.7, 9.5, 10.1], "bonds_at_the_saddle": "Rh–C 3.07 Å", "log10_prefactor": 13.3}, {"step": "Rh(CH2CHCH2)2* → Rh(CH2CHCH2)* + CH2CHCH2*", "rev-vdW-DF2": [-0.46, 0.49, 8.9, 9.7, 10.3], "r²SCAN+rVV10": [-0.47, 0.57, 8.0, 9.0, 9.7], "optB88-vdW": [-0.49, 0.44, 9.3, 10.1, 10.6], "RPBE": [-0.77, 0.38, 10.0, 10.7, 11.1], "bonds_at_the_saddle": "Rh–C 2.65 Å", "log10_prefactor": 14.0}, {"step": "Rh(CH2CHCH2)* → Rh* + CH2CHCH2*", "note": "Its lowest proposed path had no saddle. Any further barrier is the height of a pose on that path over the lowest one.", "rev-vdW-DF2": [0.77, 1.04, 1.8, 3.8, 5.1], "r²SCAN+rVV10": [0.86, 1.14, 0.7, 2.9, 4.4], "optB88-vdW": [0.7, 0.99, 2.4, 4.2, 5.5], "RPBE": [0.77, 1.18, 0.3, 2.5, 4.1], "log10_prefactor": 12.9}, {"step": "CH2CHCH2* → CH2CHCH* + H*", "times": "1/2", "rev-vdW-DF2": [0.12, 0.94, 3.6, 5.2, 6.3], "r²SCAN+rVV10": [0.05, 0.99, 3.1, 4.8, 5.9], "optB88-vdW": [0.11, 0.97, 3.4, 5.0, 6.2], "RPBE": [0.23, 0.99, 3.2, 4.8, 6.0], "bonds_at_the_saddle": "C–H 1.19 Å", "log10_prefactor": 13.5}, {"step": "CH2CHCH2* + H* → CH3CHCH2*", "times": "3/2", "rev-vdW-DF2": [0.0, 0.62, 7.1, 8.2, 9.0], "r²SCAN+rVV10": [0.06, 0.7, 6.3, 7.5, 8.3], "optB88-vdW": [-0.02, 0.68, 6.5, 7.7, 8.5], "RPBE": [-0.05, 0.69, 6.3, 7.6, 8.4], "bonds_at_the_saddle": "C–H 1.47 Å", "log10_prefactor": 13.6}, {"step": "CH3CHCH2* → CH3CHCH2(g)", "times": "3/2", "rev-vdW-DF2": [0.96, 0.96, 8.3, 9.9, 11.1], "r²SCAN+rVV10": [1.1, 1.1, 6.8, 8.7, 10.0], "optB88-vdW": [1.02, 1.02, 7.6, 9.4, 10.6], "RPBE": [0.26, 0.26, 13.0, 13.1, 13.1], "log10_prefactor": 18.4}, {"step": "Rh* → Rh(s)", "reaction_energy_eV": {"rev-vdW-DF2": -0.7, "r²SCAN+rVV10": -0.77, "optB88-vdW": -0.65, "RPBE": -0.54}}]}, {"dose": "H2", "sum": "3/2 CH2CHCH* + 3/2 H2(g) → 3/2 CH3CHCH2(g)", "steps": [{"step": "H2(g) → H2*", "times": "3/2", "rev-vdW-DF2": [-0.05, 0.0, 5.8, 5.7, 5.7], "r²SCAN+rVV10": [-0.05, 0.0, 5.8, 5.7, 5.7], "optB88-vdW": [-0.07, 0.0, 5.8, 5.7, 5.7], "RPBE": [0.01, 0.01, 5.8, 5.7, 5.7]}, {"step": "H2* → 2 H*", "times": "3/2", "note": "Its top is the highest of several saddles.", "rev-vdW-DF2": [-0.52, 0.21, 8.6, 8.8, 9.0], "r²SCAN+rVV10": [-0.69, 0.15, 9.3, 9.4, 9.5], "optB88-vdW": [-0.55, 0.32, 7.4, 7.8, 8.1], "RPBE": [-0.46, 0.39, 6.7, 7.3, 7.7], "bonds_at_the_saddle": "H–H 1.30 Å", "log10_prefactor": 10.7}, {"step": "CH2CHCH* + H* → CH2CHCH2*", "times": "3/2", "rev-vdW-DF2": [-0.12, 0.82, 4.5, 6.1, 7.2], "r²SCAN+rVV10": [-0.05, 0.95, 3.2, 5.0, 6.2], "optB88-vdW": [-0.11, 0.85, 4.2, 5.8, 6.9], "RPBE": [-0.23, 0.75, 5.3, 6.7, 7.7], "bonds_at_the_saddle": "C–H 1.19 Å", "log10_prefactor": 13.3}, {"step": "CH2CHCH2* + H* → CH3CHCH2*", "times": "3/2", "values": "as above"}, {"step": "CH3CHCH2* → CH3CHCH2(g)", "times": "3/2", "values": "as above"}]}]}, "competing_reactions": {"fastest_steps_of_each_reactant_and_ligand": {"Rh(CH2CHCH2)3*": [{"step": "Rh(CH2CHCH2)3* → Rh(CH2CHCH2)2(CH2CHCH)* + H*", "values": "as above"}, {"step": "Rh(CH2CHCH2)3* → Rh(CH2CHCH2)2* + CH2CHCH2*", "note": "Its lowest proposed path only rose, with no saddle, so the barrier is a lower bound for that path.", "rev-vdW-DF2": [-2.28, 0.27, 10.0, 10.5, 10.9], "r²SCAN+rVV10": [-2.45, 0.31, 9.6, 10.2, 10.6], "optB88-vdW": [-2.18, 0.26, 10.1, 10.6, 10.9], "RPBE": [-1.6, 0.19, 10.9, 11.2, 11.4], "log10_prefactor": 12.9}, {"step": "Rh(CH2CHCH2)3* → Rh(CH2CHCH2)2(CH2CCH2)* + H*", "rev-vdW-DF2": [-1.5, 0.85, 5.9, 7.2, 8.1], "r²SCAN+rVV10": [-1.72, 0.86, 5.8, 7.1, 8.1], "optB88-vdW": [-1.37, 0.93, 5.0, 6.5, 7.5], "RPBE": [-0.41, 1.13, 2.8, 4.7, 6.0], "bonds_at_the_saddle": "C–H 1.71 Å", "log10_prefactor": 14.7}, {"step": "Rh(CH2CHCH2)3* → Rh(CH2CHCH2)3(g)", "rev-vdW-DF2": [1.28, 1.28, 4.7, 7.1, 8.6], "r²SCAN+rVV10": [1.51, 1.51, 2.3, 5.0, 6.9], "optB88-vdW": [1.42, 1.42, 3.2, 5.8, 7.6], "RPBE": [0.2, 0.2, 13.0, 13.1, 13.1], "log10_prefactor": 18.3}], "SiHCl3*": [{"step": "SiHCl3* → SiHCl3(g)", "rev-vdW-DF2": [0.49, 0.49, 11.1, 11.9, 12.4], "r²SCAN+rVV10": [0.55, 0.55, 10.5, 11.4, 11.9], "optB88-vdW": [0.58, 0.58, 10.2, 11.1, 11.7], "RPBE": [-0.23, 0.0, 13.0, 13.1, 13.1], "log10_prefactor": 16.2}, {"step": "SiHCl3* → SiCl3* + H*", "rev-vdW-DF2": [-0.98, 0.04, 11.8, 11.8, 11.9], "r²SCAN+rVV10": [-1.07, 0.04, 11.7, 11.8, 11.8], "optB88-vdW": [-0.94, 0.08, 11.4, 11.5, 11.6], "RPBE": [-0.59, 0.14, 10.7, 10.9, 11.1], "bonds_at_the_saddle": "Si–H 1.56 Å", "log10_prefactor": 12.2}, {"step": "SiHCl3* → SiHCl2* + Cl*", "note": "Its top isn't a converged saddle, but is held where a learned potential's was.", "rev-vdW-DF2": [-1.49, 0.16, 10.7, 11.0, 11.2], "r²SCAN+rVV10": [-1.59, 0.19, 10.4, 10.7, 10.9], "optB88-vdW": [-1.37, 0.19, 10.4, 10.7, 10.9], "RPBE": [-1.2, 0.28, 9.4, 9.9, 10.3], "log10_prefactor": 12.3}], "H2*": [{"step": "H2* → H2(g)", "rev-vdW-DF2": [0.05, 0.05, 11.7, 11.7, 11.6], "r²SCAN+rVV10": [0.05, 0.05, 11.7, 11.7, 11.6], "optB88-vdW": [0.07, 0.07, 11.6, 11.5, 11.5], "RPBE": [-0.01, 0.0, 12.4, 12.3, 12.1], "log10_prefactor": 12.2}, {"step": "H2* → 2 H*", "values": "as above"}], "CH2CHCH2*": [{"step": "CH2CHCH2* → CH2CHCH* + H*", "values": "as above"}, {"step": "CH2CHCH2* → CH2CCH2* + H*", "rev-vdW-DF2": [0.42, 1.26, 1.0, 3.0, 4.5], "r²SCAN+rVV10": [0.38, 1.33, 0.2, 2.4, 3.9], "optB88-vdW": [0.43, 1.4, -0.5, 1.7, 3.4], "RPBE": [0.63, 1.48, -1.3, 1.1, 2.8], "bonds_at_the_saddle": "C–H 1.72 Å", "log10_prefactor": 14.1}]}, "the_precursor_alone": {"about": "One dose and purge of the precursor on the clean face at 400 °C, in rev-vdW-DF2's simulation.", "gases_given_off_less_taken_up_per_nm2": {"CH3CHCH2(g)": 39, "CH2CCH2(g)": 38, "Rh(CH2CHCH2)3(g)": -27, "C2H2(g)": 6.9, "H2(g)": 4.4, "C2H4(g)": 0.17, "CH3(g)": 0.039}, "left_on_each_nm2": {"C2*": 0.12, "Rh*": 0.093}, "one_of_its_routes": "Rh(CH2CHCH2)3(g) → Rh(s) + 3/2 CH3CHCH2(g) + 3/2 CH2CCH2(g)", "steps": [{"step": "Rh(CH2CHCH2)3(g) → Rh(CH2CHCH2)3*", "values": "as above"}, {"step": "Rh(CH2CHCH2)3* → Rh(CH2CHCH2)2(CH2CHCH)* + H*", "values": "as above"}, {"step": "Rh(CH2CHCH2)2(CH2CHCH)* → Rh(CH2CHCH2)2* + CH2CHCH*", "values": "as above"}, {"step": "Rh(CH2CHCH2)2* → Rh(CH2CHCH2)* + CH2CHCH2*", "values": "as above"}, {"step": "Rh(CH2CHCH2)* → Rh* + CH2CHCH2*", "values": "as above"}, {"step": "Rh* → Rh(s)", "values": "as above"}, {"step": "CH2CHCH2* → CH2CCH2* + H*", "times": "3/2", "values": "as above"}, {"step": "CH2CHCH* + H* → CH2CHCH2*", "values": "as above"}, {"step": "CH2CHCH2* + H* → CH3CHCH2*", "times": "3/2", "values": "as above"}, {"step": "CH3CHCH2* → CH3CHCH2(g)", "times": "3/2", "values": "as above"}, {"step": "CH2CCH2* → CH2CCH2(g)", "times": "3/2", "rev-vdW-DF2": [1.84, 1.84, -0.6, 2.6, 4.9], "r²SCAN+rVV10": [2.06, 2.06, -3.0, 0.7, 3.2], "optB88-vdW": [1.79, 1.79, -0.1, 3.1, 5.3], "RPBE": [0.94, 0.94, 9.0, 10.6, 11.7], "log10_prefactor": 18.8}]}, "by_thermodynamics": {"about": "Each reactant's most favourable overall reaction by itself or with the film, whatever its rate, among the calculated solids and this network's gases, by rev-vdW-DF2's free energy at 300 °C.", "Rh(CH2CHCH2)3": {"reaction": "3/2 RhSi(s) + Rh(CH2CHCH2)3(g) → 1/2 Rh5Si3(s) + 21/4 C(s) + 15/4 CH4(g)", "electronic energy, and free energy at 200, 300 and 400 °C with each gas at 1 bar, in eV": {"rev-vdW-DF2": [-5.8, -7.54, -7.87, -8.18], "r²SCAN+rVV10": [-5.97, -7.71, -8.04, -8.36], "optB88-vdW": [-5.79, -7.53, -7.86, -8.18], "RPBE": [-5.33, -7.07, -7.4, -7.71]}, "agreement": "The functionals agree on the sign at 300 °C, where they differ by up to 0.64 eV, or 8% of its mean size."}, "SiHCl3": {"reaction": "3/4 RhSi(s) + SiHCl3(g) → 1/4 Rh3Si4(s) + 3/4 SiCl4(g) + 1/2 H2(g)", "electronic energy, and free energy at 200, 300 and 400 °C with each gas at 1 bar, in eV": {"rev-vdW-DF2": [-0.01, -0.08, -0.09, -0.1], "r²SCAN+rVV10": [-0.02, -0.09, -0.1, -0.11], "optB88-vdW": [0.02, -0.05, -0.06, -0.07], "RPBE": [0.06, -0.01, -0.02, -0.03]}, "agreement": "The functionals agree on the sign at 300 °C, where they differ by up to 0.08 eV."}, "H2": "none"}, "decomposition_in_the_gas": {"method": "Single points in Gaussian bases in our DFT code, on PBE0-D3(BJ) structures, for the single steps that a search with the learned potential OrbMol-v2 found likeliest. Saddles have transition-state theory's rates, and bonds that break without one a ceiling, from rejoining at every collision. The rates are for 10 Pa of the vapour in 100 Pa of N2, and are forward ones alone, so less is lost where the products rejoin. Surfaces, chains and routes of several steps aren't counted, and can be far faster. Against 5 measured rates of silanes' and aluminium alkyls' eliminations at high pressure, the rates were off by a mean factor of 18.1 in ωB97M-V, 19.8 in PBE0-D3(BJ) and 86.0 in r²SCAN-D4. As free-energy barriers, in ωB97M-V, 8 differences between them of over 0.2 eV (0.68 on average) were 29% off, and 100% had the right sign. So ωB97M-V missed our pass mark (tenfold, with differences under 50% off and 85% right in sign). No transition metal's rate was checked, nor the slowing at low pressure. These rates aren't in the simulation.", "Rh(CH2CHCH2)3": {"fastest_at_400_°C": "Rh(CH2CHCH2)3 → Rh(CH2CHCH2)2 + CH2CHCH2", "doubts": ["Some of these results are doubtful; see the notes after them."], "log10 of a ceiling on the calculated channels' forward rate per second at 200, 300 and 400 °C": {"ωB97M-V": [-1.8, 1.6, 3.9], "PBE0-D3(BJ)": [-2.3, 1.6, 4.2], "r²SCAN-D4": [-3.0, 1.0, 3.7], "ωB97M(2)": [-7.4, -2.7, 0.6], "CCSD(T)": [-5.3, -1.0, 2.1]}, "notes_on_the_results": {"doubts": ["The total lacks Rh(CH2CHCH2)3 → RhH(CH2CHCH2)2 + CH2CCH2, which has no rate but may be faster.", "ωB97M-V's energy of Rh(CH2CHCH2)3 → Rh(CH2CHCH2)2 + CH2CHCH2 is 34 kJ/mol below CCSD(T)'s 261 (both electronic), so the main value is unsure.", "The energy of Rh(CH2CHCH2)3 → Rh(CH2CHCH2)2 + CH2CHCH2 by ωB97M(2) lies 51 kJ/mol outside the other functionals' 221 to 227 (all electronic). Either side may be wrong."]}}, "SiHCl3": {"fastest_at_400_°C": "SiHCl3 → SiCl2 + HCl", "log10 of the calculated channels' forward rate per second at 200, 300 and 400 °C": {"ωB97M-V": [-18.0, -12.5, -8.6], "PBE0-D3(BJ)": [-16.2, -11.0, -7.4], "r²SCAN-D4": [-15.6, -10.5, -7.0], "ωB97M(2)": [-18.8, -13.1, -9.2], "CCSD(T)": [-18.4, -12.8, -8.9]}}, "H2": {"fastest_at_400_°C": "H2 → 2 H", "log10 of a ceiling on the calculated channels' forward rate per second at 200, 300 and 400 °C": {"ωB97M-V": [-39.8, -31.6, -25.8], "PBE0-D3(BJ)": [-38.0, -30.1, -24.5], "r²SCAN-D4": [-39.4, -31.3, -25.6], "ωB97M(2)": [-39.8, -31.6, -25.8], "CCSD(T)": [-40.2, -31.9, -26.1]}}}}, "simulated_growth": {"about": "Simulated every 25 °C. Growth is the metal's atoms a nm² in the last cycle, and counts from 0.15. It's unlimited, as in chemical vapour deposition, if it's over 30 or if a dose of the precursor by itself still deposits over a quarter as much after 200 to 1,900 s of it, on the shared steps, which lack any traps or routes that this cycle's add. That deposit may then still be changing, by tenfold or more. What one reactant deposits otherwise is named at about that share, and etching is a net loss of the metal. Such rates assume an endless supply of gas. Self-limited growth needn't be saturated, since the cycle may clear the residues that stop a reactant by itself. A window is where growth is self-limited, the metal's share of the deposit is within 9 at.% of the film's, the precursor doesn't go on depositing with its residues, and no foreign solid is named. One is named only if it's favoured at the end of every dose (in unlimited growth, of the precursor's), among the elements and the incomplete set of compounds, nearly all binary, that were calculated. The face also has to hold over one atom a nm² of each of its foreign elements, even if only in whole ligands, so a solid may be favoured within a window too. Of several, the one that gains most for each of its atoms is named, though another may be more stable. Wherever growth passed those tests as self-limited, up to five cycles were also run with the precursor's dose 100 times as long, and likewise with that of any co-reactant with Al or Zn. The precursor's part of a deposit is its metal, and that co-reactant's is all the rest. Unless that part was then under 4.5 atoms a nm², or under 7.5 times the usual growth, whole runs followed with the dose 10 and 100 times as long, and one that swings gives its mean. A rise from one length to the next is steep if each usual dose's length adds over 0.15 atoms a nm², and over a quarter of the usual growth. Growth doesn't count as self-limited where that part passes 45 atoms a nm² (80 for the precursor on a metal, with a co-reactant of Si or B, or with one of Al or Zn where the precursor alone deposits under 0.15) with or after a steep rise, even if it then levels off. Where the hundredfold dose gave under 45, but over 13.5 and over 22.5 times the usual growth, a dose 1,000 times as long was run too, which counts only if its own rise is steep. All those runs start from the clean face, which a longer dose can poison sooner, so a rise can be missed. The amounts are given up to 400 °C, and not for the further runs. All four functionals put every checked deposition from a halide, a carbonyl or RuO4 too far uphill, by about half of its enthalpy's mean size, so a lack of growth, or etching, may be false even where they agree.", "doubt": "At 350 °C in r²SCAN+rVV10 the deposit's ratio of Si to Rh is over an eighth off 1, so some or all of it is another silicide or the metal, though it counts as RhSi. Any metal from the precursor by itself grows at this compound face's rates, though it would soon cover the face, so such growth may be false. As the precursor lands, a ligand already lets go of much of its hold on the metal, so its binding includes that, and its first barriers aren't those of the whole molecule. Whether a search finds such a form is partly chance, and can make similar precursors' binding differ by over 2 eV. The precursor's carbon has no sink in the model's main runs, so any that stays shuts the face, and limits the growth by assumption. A lack of deposition by the precursor alone, or a window's upper end, is therefore no sign that it's stable. In the other limit, if its carbon can also become graphite with no barrier, which may be too easy, the precursor alone first goes on depositing at 300 °C in rev-vdW-DF2. Only bare C atoms and chains become graphite, so any other fragments can jam the face, and delay that by over 100 K. In rev-vdW-DF2 at 300 to 325 °C a dose converts or removes nearly all of the main solid in the one layer within reach, so with a deeper reach it might go on.", "rev-vdW-DF2": {"outcomes": {"50 °C": "no growth of RhSi", "75 to 275 °C": "self-limited growth, off the film's composition", "300 °C": "self-limited growth, off the film's composition; a dose converts or removes nearly all of the main solid within reach, so the amounts may depend on that assumed depth", "325 °C": "unlimited growth, off the film's composition, with solid C favoured; a dose converts or removes nearly all of the main solid within reach, so the amounts may depend on that assumed depth", "350 to 650 °C": "unlimited growth, off the film's composition, with solid C favoured"}, "°C": [100, 150, 200, 250, 300, 350, 400], "Rh in a cycle": [1.6, 2.7, 3.0, 3.0, 3.0, 4.1, 28], "Si in a cycle": [0.016, 0.12, 0.3, 0.95, 1.8, 2.4, 3.0], "Rh from the precursor alone, with no sink for its carbon": [0, 0, 0, 0, 0.18, 3.9, 28], "Rh from the precursor alone, if its residues can form solids, and its carbon graphite, with no barrier": [0, 0, 0, 0, 0.21, 4.1, 30], "C left in broken ligands by its first dose": [12, 17, 17, 17, 15, 0.57, 0.27], "at_50_°C_where_the_cycles_give_no_growth": {"left_on_each_nm2": {"Cl*": 6.9, "Rh(CH2CHCH2)*": 3.9}, "most_limiting_step": "Rh(CH2CHCH2)* → Rh* + CH2CHCH2*, in the dose and purge of H2. Its barrier on the bare face is 1.04 eV. Made ten times faster both ways, it raises the growth a few cycles later from 0.047 to 0.23, the most of 9 tried that pile up no residue. Over the last 20 of 200 more cycles the mean growth is 0.22 with that haste, and 0.045 without. It makes a bare adatom, which real growth may not need."}}, "r²SCAN+rVV10": {"outcomes": {"50 to 75 °C": "no growth of RhSi", "100 to 300 °C": "self-limited growth, off the film's composition", "325 °C": "self-limited growth, off the film's composition; a dose converts or removes nearly all of the main solid within reach, so the amounts may depend on that assumed depth", "350 °C": "self-limited growth; a dose converts or removes nearly all of the main solid within reach, so the amounts may depend on that assumed depth", "375 °C": "unlimited growth, with solid C favoured; a dose converts or removes nearly all of the main solid within reach, so the amounts may depend on that assumed depth", "400 °C": "unlimited growth, off the film's composition, with solid C favoured; a dose converts or removes nearly all of the main solid within reach, so the amounts may depend on that assumed depth", "425 to 650 °C": "unlimited growth, off the film's composition, with solid C favoured"}, "°C": [100, 150, 200, 250, 300, 350, 400], "Rh in a cycle": [0.23, 2.2, 3.1, 3.1, 3.0, 2.9, 4.0], "Si in a cycle": [0, 0.034, 0.28, 0.59, 1.4, 2.3, 2.6], "Rh from the precursor alone, with no sink for its carbon": [0.019, 0, 0, 0, 0.0053, 0.31, 3.5], "Rh from the precursor alone, if its residues can form solids, and its carbon graphite, with no barrier": [0.019, 0, 0, 0, 0.0061, 0.36, 4.1], "C left in broken ligands by its first dose": [7.7, 12, 18, 18, 17, 15, 1.9], "at_75_°C_where_the_cycles_give_no_growth": {"left_on_each_nm2": {"Cl*": 5.6, "Rh(CH2CHCH2)*": 3.9, "SiCl2*": 0.35}, "most_limiting_step": "Rh(CH2CHCH2)* → Rh* + CH2CHCH2*, in the dose and purge of H2. Its barrier on the bare face is 1.14 eV. Made ten times faster both ways, it raises the growth a few cycles later from 0.022 to 0.1, the most of 20 tried that pile up no residue. Over the last 20 of 200 more cycles the mean growth is 0.096 with that haste, and 0.021 without. It makes a bare adatom, which real growth may not need."}}, "optB88-vdW": {"outcomes": {"50 to 325 °C": "self-limited growth, off the film's composition", "350 to 650 °C": "unlimited growth, off the film's composition, with solid C favoured"}, "°C": [100, 150, 200, 250, 300, 350, 400], "Rh in a cycle": [2.5, 3.4, 3.4, 3.4, 3.4, 3.5, 5.7], "Si in a cycle": [0, 0.04, 0.12, 0.3, 0.93, 1.8, 2.4], "Rh from the precursor alone, with no sink for its carbon": [0, 0, 0, 0, 0.008, 2.9, 5.7], "Rh from the precursor alone, if its residues can form solids, and its carbon graphite, with no barrier": [0, 0, 0, 0, 0.0081, 3.0, 6.0], "C left in broken ligands by its first dose": [15, 18, 18, 18, 17, 14, 0.032]}, "RPBE": {"outcomes": {"50 to 125 °C": "no growth of RhSi", "150 to 300 °C": "self-limited growth, off the film's composition", "325 °C": "unlimited growth, off the film's composition, with solid C favoured", "350 to 400 °C": "unlimited growth, with solid C favoured", "425 to 525 °C": "unlimited growth", "550 to 650 °C": "unlimited growth, off the film's composition"}, "°C": [100, 150, 200, 250, 300, 350, 400], "Rh in a cycle": [0.052, 0.23, 0.3, 0.34, 0.41, 0.41, 0.54], "Si in a cycle": [0, 0, 0, 0.016, 0.094, 0.34, 0.54], "Rh from the precursor alone, with no sink for its carbon": [0.0052, 0.007, 0.007, 0.0096, 0.028, 0.56, 0.64], "Rh from the precursor alone, if its residues can form solids, and its carbon graphite, with no barrier": [0.0052, 0.007, 0.007, 0.0096, 0.31, 0.56, 0.64], "atoms a nm² in a cycle with longer doses of Rh(CH2CHCH2)3": {"300 °C": {"times as long": [1, 10, 100], "Rh": [0.41, 1.4, 10], "Si": [0.094, 0.095, 0.1]}}, "earlier_cycles_that_did_grow_where_the_last_doesn't,_if_ten_or_more": {"125 °C": 33}, "C left in broken ligands by its first dose": [1.0, 1.2, 1.8, 1.9, 1.9, 1.4, 0.053], "at_125_°C_where_the_cycles_give_no_growth": {"left_on_each_nm2": {"Cl*": 1.5, "Rh(CH2CHCH2)*": 0.84, "Rh*": 0.065}, "most_limiting_step": "Rh(CH2CHCH2)* → Rh* + CH2CHCH2*, in the dose and purge of H2. Its barrier on the bare face is 1.18 eV. Made ten times faster both ways, it raises the growth a few cycles later from 0.11 to 0.2, the most of 4 tried that pile up no residue. Over the last 20 of 200 more cycles the mean growth is 0.2 with that haste, and 0.11 without. It makes a bare adatom, which real growth may not need."}}, "rev-vdW-DF2, if every adsorbate crowds every other": {"50 °C": "no growth of RhSi", "75 to 300 °C": "self-limited growth, off the film's composition", "325 to 650 °C": "unlimited growth, off the film's composition, with solid C favoured"}, "rev-vdW-DF2, if a metal atom can join or leave the film with one halogen, as at a kink": {"50 °C": "no growth of RhSi", "75 to 275 °C": "self-limited growth, off the film's composition", "300 °C": "self-limited growth, off the film's composition; a dose converts or removes nearly all of the main solid within reach, so the amounts may depend on that assumed depth", "325 °C": "unlimited growth, off the film's composition, with solid C favoured; a dose converts or removes nearly all of the main solid within reach, so the amounts may depend on that assumed depth", "350 to 650 °C": "unlimited growth, off the film's composition, with solid C favoured"}}, "one_simulated_cycle": {"about": "Cycle 78 of rev-vdW-DF2's simulation at 200 °C, on each nm². Only the largest amounts are given.", "doses": [{"dose": "Rh(CH2CHCH2)3", "gases_given_off_less_taken_up": {"CH3CHCH2(g)": 4.2, "Rh(CH2CHCH2)3(g)": -3.0, "H2(g)": 0.28, "CH2CCH2(g)": 0.0092}, "left_after_its_purge": {"Cl*": 4.9, "CH2CHCH*": 4.7}, "change_in_solids": {"Rh(s)": 3.0}}, {"dose": "SiHCl3", "gases_given_off_less_taken_up": {"SiHCl3(g)": -0.3, "CH3CHCH2(g)": 0.14, "H2(g)": 0.0066, "CH2CCH2(g)": 0.0061}, "left_after_its_purge": {"Cl*": 5.8, "CH2CHCH*": 4.6}, "change_in_solids": {"Rh(s)": -0.53, "Rh2Si(s)": 0.092, "Rh5Si3(s)": 0.069}}, {"dose": "H2", "gases_given_off_less_taken_up": {"H2(g)": -5.0, "CH3CHCH2(g)": 4.6, "HCl(g)": 0.9}, "left_after_its_purge": {"Cl*": 4.9}, "change_in_solids": {"Rh2Si(s)": 0.2, "Rh(s)": -0.067, "Rh5Si3(s)": -0.067}}]}, "simulated_window_up_to_400_°C": {"rev-vdW-DF2": "none", "r²SCAN+rVV10": "350 °C", "optB88-vdW": "none", "RPBE": "none", "agreement": "The functionals disagree on whether there is one.", "rev-vdW-DF2, if every adsorbate crowds every other": "none", "rev-vdW-DF2, if the steps whose tops weren't found have no barrier": "none", "rev-vdW-DF2, if a metal atom can join or leave the film with one halogen, as at a kink": "none", "what the precursor's own deposition leaves of each window if its carbon can also become graphite with no barrier": {"r²SCAN+rVV10": "350 °C"}, "self-limited growth, without the window's other conditions": {"rev-vdW-DF2": "75 to 300 °C", "r²SCAN+rVV10": "100 to 350 °C", "optB88-vdW": "50 to 325 °C", "RPBE": "150 to 300 °C"}}}